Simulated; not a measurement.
{"formula": "InAlF6", "space_group": "R-3", "property": "lattice thermal conductivity", "of": {"temperature_K": 300}, "method": {"name": "the phonons' Boltzmann equation with three-phonon, four-phonon and isotope scattering, and wave-like tunnelling between branches, on forces from r²SCAN", "program": "The DFT code, phono3py 4.13 and FourPhonon 1.3, with our own scripts for the force constants", "known_error": "In our test of r²SCAN near 300 K on 44 crystals that are bonded in three dimensions, it lay typically 13% above single crystals' measured values and 50% above polycrystals', and one in ten was off by a factor of 2."}, "notes": ["In and Al are ordered here on sites with like surroundings, over which a real sample may mix them at random. The conductivity is the ordered model's. Scattering by disorder is left out, so the disordered alloy's may be several times lower, above all where it mixes unlike masses.", "The conductivity is a mean over directions, for the perfect lattice as it is at 0 K, whether or not that survives to this temperature.", "The force constants were fitted to the forces in 170 randomly displaced supercells, with Born charges found by perturbation theory with r²SCAN.", "The strongest bonds set the cubic forces' share, which says little of a loosely held atom.", "The carriers' medians are weighted by the heat that each mode carries, and that of the free path needn't be the product of the other two. These medians follow whichever modes still carry the heat, so more scattering can raise them.", "Branches are counted from the lowest at each wavevector.", "The phonons' mesh has 1,089 wavevectors, and a listed mode's share of the heat is that of all its equivalent wavevectors together. The modes nearest Γ also stand for the longer waves that the mesh misses, so their shares, and those of the lowest frequencies, depend on the mesh.", "Tunnelling between branches is in the conductivity, and is left out of the shares of the heat and of the medians.", "Wavevectors q are in the reciprocal axes of the conventional cell.", "The remaining notes are on the crystal's structure and ground state.", "The gap of a halide in r²SCAN is typically 25 to 35% too narrow, by our tests."], "values": {"conductivity_W_per_m_K": 6.2, "conductivity_by_axis_W_per_m_K": {"a": 5.4, "b": 5.4, "c": 7.8}, "isotopically_pure_conductivity_W_per_m_K": 6.2, "conductivity_in_100_nm_grains_W_per_m_K": 4.2, "conductivity_by_axis_within_one_100_nm_grain_W_per_m_K": {"a": 3.8, "b": 3.8, "c": 5.1}, "frequency_below_which_heat_is_carried_in_100_nm_grains_cm-1": {"50%": 69, "90%": 280}, "percent_of_heat_by_the_lowest_three_branches_in_100_nm_grains": 81, "lattice_thermal_diffusivity_mm2_per_s": 2.3, "isochoric_heat_capacity_MJ_per_m3_K": 2.64, "heat_carriers": {"median_free_path_nm": 30, "median_speed_km_per_s": 3.2, "median_lifetime_ps": 9.0, "percent_of_heat_capacity_that_carries_half_the_heat": 0.98}, "frequency_below_which_heat_is_carried_cm-1": {"50%": 52, "90%": 171}, "percent_of_heat_by_frequency_cm-1": {"0 to 50": 46, "50 to 100": 38, "100 to 150": 4, "150 to 200": 3, "200 to 250": 1, "250 to 300": 1, "300 to 350": 1, "350 to 400": 0, "400 to 450": 2, "over 450": 4}, "percent_of_heat_by_branch": {"1": 38, "2": 33, "3": 16, "4": 0, "5": 1, "6": 2, "7 to 24": 10}, "modes_that_carry_the_most_heat": [{"branch": 1, "at": "q = (1/11, 0, 0)", "equivalent_wavevectors": 6, "frequency_cm-1": 18, "speed_km_per_s": 3.8, "lifetime_ps": 84, "percent_of_heat": 7.7}, {"branch": 2, "at": "q = (1/11, 0, 0)", "equivalent_wavevectors": 6, "frequency_cm-1": 24, "speed_km_per_s": 4.7, "lifetime_ps": 47, "percent_of_heat": 6.5}, {"branch": 2, "at": "q = (0, 1/11, 1/3)", "equivalent_wavevectors": 6, "frequency_cm-1": 31, "speed_km_per_s": 4.0, "lifetime_ps": 37, "percent_of_heat": 3.9}, {"branch": 3, "at": "q = (1/11, 0, 0)", "equivalent_wavevectors": 6, "frequency_cm-1": 32, "speed_km_per_s": 5.4, "lifetime_ps": 21, "percent_of_heat": 3.8}, {"branch": 1, "at": "q = (0, 1/11, 1/3)", "equivalent_wavevectors": 6, "frequency_cm-1": 25, "speed_km_per_s": 2.7, "lifetime_ps": 47, "percent_of_heat": 2.3}, {"branch": 3, "at": "q = (0, 0, 1/3)", "equivalent_wavevectors": 2, "frequency_cm-1": 41, "speed_km_per_s": 4.8, "lifetime_ps": 28, "percent_of_heat": 1.9}, {"branch": 1, "at": "q = (1/11, 0, 1/3)", "equivalent_wavevectors": 6, "frequency_cm-1": 23, "speed_km_per_s": 2.2, "lifetime_ps": 61, "percent_of_heat": 1.9}, {"branch": 1, "at": "q = (1/11, 1/11, 0)", "equivalent_wavevectors": 6, "frequency_cm-1": 27, "speed_km_per_s": 2.6, "lifetime_ps": 42, "percent_of_heat": 1.5}], "heat_capacity_weighted_anharmonic_linewidth_percent_of_frequency": 2.5, "cubic_forces_at_classical_thermal_displacements_percent_of_harmonic": 17, "four_phonon_percent_of_heat_carrying_phonons_scattering": 11, "tunnelling_percent_of_conductivity": 5}, "structure": {"cell": {"a": 5.067, "c": 13.488}, "sites": [["In", "3a", 0, 0, 0], ["Al", "3b", 0, 0, 0.5], ["F", "18f", 0.027, 0.3944, 0.2441]], "relaxed_in": "r²SCAN", "starting_structure": "a calculated one from the Alexandria database"}, "ground_state": {"method": "r²SCAN", "program": "dft", "energy_above_hull_meV_per_atom": 0, "magnetic_order": "none"}, "notes_on_the_results": {"notes": ["The conductivity would be 12% higher without four-phonon scattering, and 1% lower in the relaxation-time approximation.", "Our own correction for the longest sound waves, which phono3py's mesh samples poorly, gives 13% of the conductivity.", "The grains' walls are taken to scatter every phonon. The conductivity in grains includes 0.30 W/(m K) of tunnelling, which was calculated again with the walls' scattering added to the modes' widths. The values by axis within one grain include tunnelling.", "Tunnelling isn't calculated again for the mean values without four-phonon scattering and with one isotope of each element, but is held at 0.30 W/(m K).", "By the fitted force constants, the lowest optical mode at Γ is 131 cm⁻¹, with 100% of its kinetic energy on F; and the lowest mode of the waves that double the cell, at q = (0, 1/2, 1), is 68 cm⁻¹, moving the atoms mostly perpendicular to c, with 52% of its kinetic energy on In, 36% on F and 12% on Al. A mode can be low because its atoms are heavy, so these shares needn't show which atom is held most loosely.", "A separate calculation of its harmonic spectrum, by frozen waves, found no imaginary mode at its own wavevectors."]}, "run_times": {"this_property": ["Drawing of randomly displaced supercells: 2 s on 4 vCPUs (AMD EPYC).", "r²SCAN single point, 174 runs: from 5 s (24 atoms, 9 k-points) to 19 s (40 atoms, 12 k-points) on 4 vCPUs (AMD EPYC), summing to 35 min.", "r²SCAN DFPT permittivity and Born charges with their ground state (8 atoms, 98 k-points, further k-points of its own for the field's response): 6 s on 16 vCPUs (AMD EPYC).", "phono3py and FourPhonon, phonon Boltzmann transport with three-phonon scattering and randomly sampled four-phonon processes, after a fit of force constants to given forces (8 atoms, 1,089 three-phonon q-points): 3.4 min on 16 vCPUs (AMD EPYC).", "Together these used 3.3 vCPU-hours."]}}